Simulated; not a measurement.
{"formula": "Zr3Al2", "space_group": "P4_2/mnm", "property": "electric field gradients and quadrupole couplings", "method": {"name": "r²SCAN", "program": "dft", "known_error": "In our tests on 74 crystals, 83 quadrupole couplings of various elements lay typically 10% from the measured ones, and within 25% four times in five, though small ones can be far off."}, "notes": ["The gradients are for atoms at rest. Vzz is the tensor's principal value of largest size. A coupling is the size of eQVzz/h, for the isotope's tabulated quadrupole moment Q (Stone, IAEA, INDC(NDS)-0833, 2021). A site's number counts its element's sites in the structure's order."], "caution": "Some of these results are doubtful; see the notes after them.", "values": {"sites": {"Zr1": {"Vzz_1e21_V_per_m2": 4.39, "asymmetry": 0.0, "isotope": "91Zr", "quadrupole_coupling_size_MHz": 18.7, "highest_NQR_line_MHz": 5.61}, "Zr2": {"Vzz_1e21_V_per_m2": -4.94, "asymmetry": 0.58, "isotope": "91Zr", "quadrupole_coupling_size_MHz": 21.0, "highest_NQR_line_MHz": 5.96}, "Zr3": {"Vzz_1e21_V_per_m2": -8.66, "asymmetry": 0.54, "isotope": "91Zr", "quadrupole_coupling_size_MHz": 36.9, "highest_NQR_line_MHz": 10.5}, "Al": {"Vzz_1e21_V_per_m2": 1.51, "asymmetry": 0.16, "Vzz_axis": "along c", "isotope": "27Al", "quadrupole_coupling_size_MHz": 5.37, "highest_NQR_line_MHz": 1.6}}}, "structure": {"cell": {"a": 7.66, "c": 6.977}, "sites": [["Zr", "4d", 0, 0.5, 0.25], ["Zr", "4f", 0.1582, 0.1582, 0], ["Zr", "4g", 0.3025, 0.6975, 0], ["Al", "8j", 0.3792, 0.3792, 0.2151]], "relaxed_in": "r²SCAN", "starting_structure": "a calculated one from the Materials Project"}, "ground_state": {"method": "r²SCAN", "program": "dft", "energy_above_hull_meV_per_atom": 37, "magnetic_order": "none"}, "notes_on_the_results": {"notes": ["By Löwdin's projections, Al's p orbital along the axis of Vzz holds 0.78 electrons, and the two across it 0.87 each on average. These counts move charge from anions to cations, so they compare only between sites with like neighbours, and to about 0.03 electron. In our tests an imbalance of under 0.2 electron followed the gradient poorly.", "At Zr1, Zr2 and Zr3, a coarser mesh of k-points may change the gradient by up to a quarter, or by 0.04 × 10²¹ V/m² where it is small.", "The remaining notes are on the crystal's structure and ground state.", "Learned potentials relaxed some other structures of this formula and put them higher, and DFT didn't calculate them, so one may still be lower."]}, "run_times": {"this_property": ["r²SCAN single point with electric field gradients, 2 runs (20 atoms): 8 s (250 k-points) and 14 s (432 k-points) on 16 vCPUs (AMD EPYC).", "r²SCAN single point (20 atoms, 250 k-points): 14 s on 16 vCPUs (AMD EPYC).", "Together these used 9.6 vCPU-minutes."]}}